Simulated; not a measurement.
{"formula": "C15H10KNO5", "space_group": "P2_1", "property": "effective masses", "method": {"name": "r²SCAN+rVV10 without spin–orbit coupling or phonons, as the bare bands' conductivity masses, averaged over each edge's carriers at 300 K", "program": "The DFT code and BoltzTraP2 26.3.1"}, "notes": ["The layers lie in the ab plane.", "A carrier's mass is the harmonic mean over directions.", "The distance to the next band is the least at one k-point, among the states within 0.1 eV of the edge.", "A density-of-states mass gives the effective density of states at 300 K, and can lie under the conductivity mass where a band isn't parabolic.", "Values are capped at 50 mₑ. A heavier mass is only rough, and the interpolation's noise can make it far too light.", "Coordinates of k are in the reciprocal axes of the conventional cell.", "The remaining notes are on the crystal's structure and ground state.", "The gap in r²SCAN+rVV10 is typically 20 to 30% too narrow, by our tests."], "caution": "Some of these results are doubtful; see the notes after them.", "values": {"electron_mass_mₑ": 8.1, "electron_masses_by_direction_mₑ": {"along b": 3.3, "along a": 15, "normal to the ab plane": "over 50"}, "electron_mass_within_layers_mₑ": 5.4, "electron_density_of_states_mass_mₑ": 6.8, "effective_density_of_conduction_states_at_300_K_per_cm3": 4.5e+20, "conduction_bottom_at": "zone-boundary point k = (0, 0, 0.5)", "distance_to_the_next_conduction_band_eV": 0.3, "hole_mass_mₑ": 6.8, "hole_masses_by_direction_mₑ": {"along b": 3.0, "along [10−1]": 10, "at 13° from [101]": "over 50"}, "hole_mass_within_layers_mₑ": 5.2, "hole_density_of_states_mass_mₑ": 6.7, "effective_density_of_valence_states_at_300_K_per_cm3": 4.4e+20, "valence_top_at": "near k = (0.19, 0, −0.31)", "distance_to_the_next_valence_band_eV": 0.01}, "structure": {"cell": {"a": 8.67, "b": 6.501, "c": 11.092, "beta": 99.76}, "sites": [["K", "2a", 0.0807, -0.006, 0.1136], ["C", "2a", 0.0626, 0.4872, 0.3282], ["C", "2a", 0.0664, 0.4833, 0.455], ["C", "2a", 0.2001, 0.484, 0.2814], ["C", "2a", 0.2078, 0.4695, 0.6672], ["C", "2a", 0.2072, 0.4781, 0.5349], ["C", "2a", 0.2588, 0.2749, 0.9089], ["C", "2a", 0.3373, 0.6584, 0.9416], ["C", "2a", 0.346, 0.4805, 0.3605], ["C", "2a", 0.349, 0.4788, 0.489], ["C", "2a", 0.3577, 0.4567, 0.8765], ["C", "2a", 0.3681, 0.9771, 0.4764], ["C", "2a", 0.3705, 0.9795, 0.6031], ["C", "2a", 0.4934, 0.4773, 0.5696], ["C", "2a", 0.4897, 0.4813, 0.3169], ["C", "2a", 0.4968, 0.4753, 0.7023], ["O", "2a", 0.0873, 0.4568, 0.7103], ["O", "2a", 0.1808, 0.3001, 0.9928], ["O", "2a", 0.1872, 0.7495, 0.9168], ["O", "2a", 0.2729, 0.1104, 0.8517], ["O", "2a", 0.3803, 0.9735, 0.2243], ["N", "2a", 0.3531, 0.4741, 0.7438], ["H", "2a", 0.0406, 0.9842, 0.5068], ["H", "2a", 0.0488, 0.995, 0.7329], ["H", "2a", 0.1984, 0.482, 0.1831], ["H", "2a", 0.2064, 0.8934, 0.8917], ["H", "2a", 0.2581, 0.9757, 0.4129], ["H", "2a", 0.2628, 0.9833, 0.6401], ["H", "2a", 0.3688, 0.6252, 0.0397], ["H", "2a", 0.4244, 0.7666, 0.9177], ["H", "2a", 0.4787, 0.4126, 0.9111], ["H", "2a", 0.4902, 0.487, 0.2193]], "relaxed_in": "r²SCAN+rVV10", "starting_structure": "a measured one from the Crystallography Open Database"}, "ground_state": {"method": "r²SCAN+rVV10", "program": "dft", "energy_above_hull_meV_per_atom": 175, "magnetic_order": "none"}, "notes_on_the_results": {"notes": ["Electrons, whose edge lies at the zone-boundary point k = (0, 0, 0.5): 3.31 mₑ along b, 15.3 along a and 590 normal to the ab plane, with a harmonic mean of 8.12. Within the layers the mass runs from 3.31 mₑ along b to 15.3 along a, with a harmonic mean of 5.44. Their density-of-states mass, with all bands and valleys, is 6.83 mₑ. At the edge's own wavevector, the next band lies 0.71 eV higher. Among the states within 0.1 eV of the edge, that vertical distance falls to about 0.30 eV.", "The valence band comes within 0.02 eV of its top at the zone-boundary point k = (0, 0, 0.5) too.", "Holes, whose edge lies at a point near k = (0.19, 0, −0.31): 3.03 mₑ along b, 10.2 along [10−1] and 71 at 13° from [101], with a harmonic mean of 6.79. Within the layers the mass runs from 3.03 mₑ along b to 17.9 along a, with a harmonic mean of 5.18. Their band comes within 0.02 eV of that edge at the zone-boundary point k = (0, 0, 0.5), where the gap counts as direct. Their density-of-states mass, with all bands and valleys, is 6.71 mₑ. At the edge's own wavevector, the next band lies 0.11 eV lower. Among the states within 0.1 eV of the edge, that vertical distance falls to about 0.01 eV.", "HSE06 puts the valence top at zone-boundary point k = (0.5, 0, 0), so the holes' masses may differ from these."], "on_the_method": {"known_error": "We have no test on bands as narrow as its electrons' and holes', whose masses depend strongly on the functional, and whose real carriers often hop as small polarons."}}, "run_times": {"this_property": ["r²SCAN+rVV10 single point with band energies, 6 runs (64 atoms, 18 k-points): from 14 s (bands at 2 k-points) to 2.2 min (bands at 221 k-points) on 16 vCPUs (AMD EPYC), summing to 8.5 min.", "BoltzTraP2, band interpolation and Boltzmann transport (64 atoms, 9 bands, 396 irreducible k-points): 5 s on 4 vCPUs (AMD EPYC).", "Together these used 2.3 vCPU-hours."]}}